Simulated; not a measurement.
{"formula": "Rb2RhBr2F4", "space_group": "I4/mmm", "property": "effective masses", "method": {"name": "r²SCAN without spin–orbit coupling or phonons, as the bare bands' conductivity masses, averaged over each edge's carriers at 300 K", "program": "The DFT code and BoltzTraP2 26.3.1"}, "notes": ["A carrier's mass is the harmonic mean over directions.", "The distance to the next band is the least at one k-point, among the states within 0.1 eV of the edge.", "A density-of-states mass is that of one band with both spins which would hold as many carriers.", "Spin–orbit coupling splits a degenerate valence top, and can make the holes' density-of-states mass lighter.", "The moments are held in their order, which a real crystal may have lost at 300 K. Another order, even of nearly the same energy, can halve or double a heavy mass.", "Values are capped at 50 mₑ. A heavier mass is only rough, and the interpolation's noise can make it far too light.", "Coordinates of k are in the reciprocal axes of the conventional cell.", "The remaining notes are on the crystal's structure and ground state.", "r²SCAN can choose the wrong magnetic order, or give one to a crystal that really has none."], "caution": "Some of these results are doubtful; see the notes after them.", "structure": {"cell": {"a": 6.886, "c": 8.504}, "sites": [["Rb", "4d", 0, 0.5, 0.25], ["Rh", "2a", 0, 0, 0], ["Br", "4e", 0, 0, 0.2919], ["F", "8h", 0.1966, 0.1966, 0]], "relaxed_in": "r²SCAN", "starting_structure": "a calculated one from the Alexandria database"}, "values": {"electron_mass_mₑ": 48, "electron_masses_by_direction_mₑ": {"in the ab plane": 38, "along c": "over 50"}, "electron_density_of_states_mass_mₑ": 10, "effective_density_of_conduction_states_at_300_K_per_cm3": 8.3e+20, "conduction_bottom_at": "zone-boundary point k = (0, 0, 1)", "distance_to_the_next_conduction_band_of_its_spin_eV": 1.49, "distance_to_the_conduction_bottom_of_the_other_spin_eV": 1.06, "hole_mass_mₑ": 2.7, "hole_masses_by_direction_mₑ": {"in the ab plane": 3.4, "along c": 1.8}, "hole_density_of_states_mass_mₑ": 2.9, "effective_density_of_valence_states_at_300_K_per_cm3": 1.2e+20, "valence_top_at": "zone-boundary point k = (0, 0, 1)", "distance_to_the_next_valence_band_of_its_spin_eV": 0.0, "distance_to_the_valence_top_of_the_other_spin_eV": 0.18}, "ground_state": {"method": "r²SCAN", "program": "dft", "energy_above_hull_meV_per_atom": 44, "magnetic_order": "ferromagnetic", "kind_of_order_is_decided_in_this_method": false}, "notes_on_the_results": {"notes": ["Electrons, whose edge lies at the zone-boundary point k = (0, 0, 1): 38.1 mₑ in the ab plane and 95 along c, with a harmonic mean of 47.6. Their density-of-states mass, that of one band with both spins which would hold as many carriers as all their valleys do, is 10.3 mₑ. At the edge's own wavevector, the next band of its spin lies 1.49 eV higher. Among the states within 0.1 eV of the edge, that vertical distance is no smaller. The other spin's edge lies about 1.06 eV higher.", "Two bands of one spin meet at the valence top, to within 5 meV.", "The gap of these bands, 0.39 eV, is well under HSE06's, 1.80, so their edges may be other states than the real ones, or have other shapes.", "The remaining notes are on the crystal's structure and ground state.", "The magnetic order is undecided, since the lowest states are too close to rank with confidence.", "The gap depends on the order: in r²SCAN and on the same k-points, another state, with opposed spins and no net moment, has a gap that is 0.09 eV wider.", "Without a U, the gap in r²SCAN of a compound with moments on an open d shell can be several times too narrow.", "The ground state leaves out spin–orbit coupling, which is strong on Rh, and can change or remove the moments, and with them the order and any gap."], "on_the_method": {"known_error": "We have no test on magnets or on bands as narrow as its electrons', whose masses depend strongly on the functional, and whose real carriers often hop as small polarons."}}, "run_times": {"this_property": ["r²SCAN single point with band energies, 5 runs (9 atoms, 6×6×6 k-mesh, spin-polarised): from 11 s (bands at 39 k-points) to 20 s (bands at 320 k-points) on 16 vCPUs (Intel Xeon), summing to 74 s.", "BoltzTraP2, band interpolation and Boltzmann transport (9 atoms, 5 bands, 234 irreducible k-points): 9 s on 4 vCPUs (AMD EPYC).", "Together these used 20 vCPU-minutes."]}}